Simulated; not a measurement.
{"material": "amorphous SiO₂/largely crystalline HfO₂ with an oxide layer of 50% Ca and 50% La, at 3.6×10¹⁴ cations/cm²", "family": "thinner and thicker dipole layers between amorphous silica and largely crystalline hafnia", "design": {"dopant": "Ca", "codopant": "La", "share": 50, "cations": 4}, "added_cations_1e14_per_cm2": {"Ca": 1.81, "La": 1.81}, "method": "Learned potentials made this structure. NEP89 quenched the two films, and PET-MAD relaxed them, and then, with every mass set to 25 u, melted the middle of the stack at 5000 K, held it at 3200 K for 4.5 ps, cooled it to 1400 K in 9 ps and then to 100 K, and relaxed it. r²SCAN at 500 eV (PAW, Γ point, dipole correction) then relaxed it for up to 12 steps, towards 0.12 eV/Å. Atoms tagged 0 stayed where the potentials put them, and those tagged 2 moved as one body. The undoped stacks' and crystalline oxides' values were calculated beforehand in the DFT code, with the same PAW files. A threshold shift is the vacuum step of a blank, which is the same stack with a layer of HfO₂, less this stack's. The blank's layer has as many cations as this one. What HSE06 adds to the blank is taken from a blank with eight. No cell was tested for whether bonds still join the silica to the hafnia.", "check_against_measurements": "At this dose the method failed its check. With La, Al and Y, mean shifts from the blank were 0.165 V off, where predicting no shift gives 0.166, though the three came out in the measured order. From the stack with no layer, which wasn't the check's zero, they were 0.05 V off. The measured values were interpolated or scaled from other doses, and the other elements and quantities are unchecked at this one. No measured shift was compared for Ca. Measured with La alone, in other stacks: −55 mV for each 10¹⁴/cm² (Suarez-Segovia et al., IEEE Electron Device Letters), and −0.35 V from a cap of unknown dose (Sato et al., VLSI Symposium 2008).", "limits": "There is no silicon channel, gate metal or fixed charge, and the layer was put at the interface by hand. The potentials have no explicit long-range electrostatics. PET-MAD's energies favour large dipoles more than r²SCAN's do, so it probably exaggerates differences between layers. The slab's free faces can set its gap. The melt's height is fixed by an assumed volume for each oxide, which the added thickness mostly repeats.", "note": "This is one small glass. Its step scatters from glass to glass by 0.6 to 1.2 V, depending on the layer, so only the mean of many is a prediction. A state's shares are as the DFT code divides it among the atoms, and another division would give other shares.", "zero_of_the_shifts": "The blank only adds HfO₂ to HfO₂, which should shift nothing, yet its vacuum step lies 0.21 ± 0.05 V from that of the stack with no layer, for an unknown cause. So the zero of these shifts is unsure by about that much, and those from the blank were mostly more negative than the measured ones.", "threshold_shift_of_all_cells_V": {"mean": -0.35, "standard_error": 0.078, "cells": 127, "mean_from_the_stack_with_no_layer": -0.136}, "r2SCAN": {"vacuum_step_hafnia_less_silica_eV": 0.207, "slab_gap_eV": 3.044, "highest_filled_state_shares": {"Si": 0.0, "O": 0.95, "Hf": 0.05, "Ca": 0.0, "La": 0.0}, "lowest_empty_state_shares": {"Si": 0.0, "O": 0.39, "Hf": 0.61, "Ca": 0.0, "La": 0.0}, "threshold_shift_V": -2.375, "largest_force_left_eV_per_angstrom": 0.107, "dopants": {"Ca": {"effective_coordination_number": 5.52, "oxygen_bond_angstrom": 2.436, "share_of_its_oxygens_on_Si": 0.45, "share_of_its_oxygens_on_Hf": 0.73}, "La": {"effective_coordination_number": 6.32, "oxygen_bond_angstrom": 2.479, "share_of_its_oxygens_on_Si": 0.62, "share_of_its_oxygens_on_Hf": 0.69}}, "Si_O_Si_bridges": 42, "oxygens_on_one_Si": 12, "O_O_bonds": 0}, "structure_from_the_learned_potentials": {"cell_angstrom": [10.5, 10.5, 28.0], "elements": "Si Si O O Si O Si O Si Si O O O O O O Si O O Si O O Si O O O O O Si O O O O Si O O Si Si O O Si O Si Si O O Si Si O O O O O O Si O O O O O O O Si O O Si O Si Si O O Si O O O O O O Hf O Hf O O O Hf O O O O O O O Hf O O Hf O O O Hf O Hf Hf Hf Hf O Hf O Hf Hf O Hf O O O O O Hf O O Hf Hf O O Hf Hf O O O O O O O O O Hf Hf O O O Hf O Hf Hf O O Ca La Ca O O O La", "tags": "010100001110000111011110010011111110011000011100010101100011100111101110222111122111211111221222111121221221211221212112212121111211122211211112111111111", "positions_angstrom": [[4.026, 0.804, 6.152], [0.482, 1.73, 12.318], [7.85, 9.579, 5.306], [7.534, 5.517, 10.035], [6.425, 9.243, 6.063], [7.815, 1.216, 8.519], [9.622, 6.257, 5.981], [5.628, 2.714, 8.799], [4.805, 7.894, 10.966], [2.815, 2.224, 10.683], [3.475, 4.816, 17.129], [0.784, 2.546, 5.461], [5.471, 4.987, 5.512], [0.204, 5.222, 5.28], [9.85, 6.064, 7.599], [6.063, 7.67, 9.914], [6.845, 1.952, 9.586], [1.848, 9.53, 9.16], [6.724, 6.075, 7.573], [6.4, 6.271, 9.157], [0.046, 5.018, 10.014], [3.53, 3.598, 10.239], [1.747, 1.464, 14.821], [9.876, 7.841, 5.634], [8.093, 5.905, 5.471], [7.875, 4.825, 12.539], [2.8, 4.302, 5.4], [1.184, 4.244, 7.473], [7.069, 4.433, 11.15], [6.179, 0.851, 10.537], [1.565, 6.634, 8.618], [1.959, 1.839, 9.393], [4.745, 3.098, 14.613], [4.612, 3.967, 9.086], [5.123, 5.388, 9.611], [3.598, 0.368, 7.685], [8.024, 10.09, 8.429], [0.187, 6.105, 11.262], [3.5, 7.801, 10.044], [4.524, 2.376, 5.995], [1.084, 0.961, 5.764], [5.212, 10.276, 5.679], [9.383, 9.387, 5.875], [9.198, 10.091, 11.486], [10.355, 0.771, 11.176], [5.039, 9.319, 11.729], [1.238, 4.073, 5.861], [2.177, 0.593, 8.474], [4.113, 4.438, 7.652], [5.445, 1.071, 13.136], [6.049, 7.687, 5.665], [0.844, 5.332, 12.497], [2.629, 0.649, 5.283], [8.536, 9.672, 9.978], [5.14, 0.435, 11.709], [6.734, 9.429, 7.665], [9.28, 9.691, 7.48], [1.032, 0.646, 7.351], [7.682, 3.011, 10.53], [3.715, 0.989, 11.124], [7.255, 7.259, 13.707], [10.432, 10.447, 5.182], [4.257, 4.004, 6.095], [3.168, 0.74, 15.105], [10.011, 2.867, 12.885], [8.384, 6.307, 13.045], [9.791, 9.064, 12.591], [0.467, 5.274, 8.493], [1.952, 7.92, 9.58], [8.071, 0.35, 12.391], [1.067, 7.469, 10.924], [6.55, 6.152, 5.978], [5.557, 9.77, 22.006], [8.023, 8.351, 20.663], [3.008, 9.894, 22.119], [1.25, 2.987, 18.453], [1.163, 6.415, 18.314], [0.274, 1.107, 20.1], [2.29, 6.264, 16.569], [0.03, 9.922, 22.162], [9.859, 1.347, 21.809], [6.278, 7.346, 16.53], [0.194, 8.209, 20.017], [9.582, 10.053, 18.002], [9.626, 4.685, 21.676], [5.858, 9.49, 14.773], [4.534, 10.248, 16.951], [9.024, 3.392, 15.137], [7.081, 4.621, 16.485], [0.288, 4.797, 20.087], [3.119, 6.551, 22.047], [8.047, 4.499, 20.492], [10.377, 4.525, 18.13], [0.623, 3.01, 21.956], [8.492, 6.377, 22.137], [6.779, 9.955, 20.436], [1.789, 3.053, 14.588], [9.323, 6.032, 14.364], [5.505, 5.134, 20.039], [0.262, 4.402, 14.35], [5.587, 1.295, 20.2], [10.193, 8.191, 17.739], [4.262, 8.234, 21.557], [1.952, 3.006, 20.43], [5.038, 7.755, 14.215], [2.775, 8.26, 20.143], [1.664, 9.957, 20.513], [5.687, 3.978, 11.806], [4.314, 1.047, 21.81], [8.012, 6.504, 16.116], [4.815, 5.805, 14.802], [9.684, 8.026, 21.714], [0.432, 6.437, 22.018], [5.47, 8.13, 19.806], [2.852, 4.799, 20.202], [7.4, 1.182, 15.229], [5.84, 1.738, 22.818], [2.674, 9.552, 16.48], [3.221, 8.477, 14.61], [8.71, 2.957, 22.518], [6.988, 6.326, 20.619], [7.818, 2.698, 16.544], [8.098, 0.867, 21.088], [1.961, 5.859, 14.597], [4.382, 4.934, 21.711], [5.454, 8.645, 17.805], [9.241, 2.713, 17.942], [0.91, 0.913, 16.1], [1.719, 10.078, 18.305], [3.538, 3.011, 21.88], [9.013, 6.291, 17.876], [0.503, 4.912, 16.336], [5.783, 2.372, 16.818], [5.611, 6.763, 21.994], [2.792, 1.142, 20.288], [1.746, 6.461, 20.449], [5.26, 0.931, 15.306], [1.074, 8.192, 16.242], [6.07, 4.29, 22.498], [6.822, 9.863, 18.445], [0.265, 1.107, 18.009], [4.657, 6.939, 12.29], [5.07, 4.244, 16.201], [6.899, 2.804, 21.578], [3.527, 7.855, 17.242], [1.058, 0.765, 13.511], [8.119, 9.518, 14.329], [7.644, 2.391, 13.206], [1.084, 7.934, 13.745], [1.799, 2.611, 11.84], [9.256, 6.705, 11.742], [8.947, 8.236, 16.111], [3.693, 4.61, 13.104]]}, "structure_after_r2SCAN": {"cell_angstrom": [10.5, 10.5, 28.0], "elements": "Si Si O O Si O Si O Si Si O O O O O O Si O O Si O O Si O O O O O Si O O O O Si O O Si Si O O Si O Si Si O O Si Si O O O O O O Si O O O O O O O Si O O Si O Si Si O O Si O O O O O O Hf O Hf O O O Hf O O O O O O O Hf O O Hf O O O Hf O Hf Hf Hf Hf O Hf O Hf Hf O Hf O O O O O Hf O O Hf Hf O O Hf Hf O O O O O O O O O Hf Hf O O O Hf O Hf Hf O O Ca La Ca O O O La", "tags": "010100001110000111011110010011111110011000011100010101100011100111101110222111122111211111221222111121221221211221212112212121111211122211211112111111111", "positions_angstrom": [[4.026, 0.804, 6.152], [0.493, 1.746, 12.204], [7.85, 9.579, 5.306], [7.55, 5.534, 9.985], [6.425, 9.243, 6.063], [7.815, 1.216, 8.519], [9.622, 6.257, 5.981], [5.628, 2.714, 8.799], [4.83, 7.907, 10.974], [2.84, 2.292, 10.672], [3.571, 4.777, 16.977], [0.784, 2.546, 5.461], [5.471, 4.987, 5.512], [0.204, 5.222, 5.28], [9.85, 6.064, 7.599], [6.067, 7.704, 9.891], [6.864, 1.974, 9.585], [1.871, 9.533, 9.157], [6.724, 6.075, 7.573], [6.404, 6.303, 9.148], [0.014, 5.021, 9.991], [3.536, 3.666, 10.229], [1.9, 1.481, 14.63], [9.876, 7.841, 5.634], [8.093, 5.905, 5.471], [7.858, 4.879, 12.499], [2.8, 4.302, 5.4], [1.184, 4.244, 7.473], [7.122, 4.436, 11.092], [6.205, 0.906, 10.576], [1.576, 6.63, 8.61], [2.044, 1.858, 9.363], [5.049, 3.174, 14.585], [4.637, 3.99, 9.086], [5.13, 5.422, 9.592], [3.598, 0.368, 7.685], [8.024, 10.09, 8.429], [0.133, 6.143, 11.202], [3.5, 7.789, 10.08], [4.524, 2.376, 5.995], [1.084, 0.961, 5.764], [5.212, 10.276, 5.679], [9.383, 9.387, 5.875], [9.233, 10.099, 11.447], [10.365, 0.785, 11.066], [5.025, 9.36, 11.675], [1.238, 4.073, 5.861], [2.177, 0.593, 8.474], [4.113, 4.438, 7.652], [5.567, 0.97, 13.192], [6.049, 7.687, 5.665], [0.758, 5.363, 12.432], [2.629, 0.649, 5.283], [8.529, 9.663, 9.964], [5.167, 0.464, 11.74], [6.734, 9.429, 7.665], [9.28, 9.691, 7.48], [1.032, 0.646, 7.351], [7.765, 3.032, 10.463], [3.754, 1.124, 11.242], [7.263, 7.408, 13.529], [10.432, 10.447, 5.182], [4.257, 4.004, 6.095], [3.348, 0.816, 14.908], [10.005, 2.828, 12.833], [8.366, 6.382, 12.963], [9.884, 9.085, 12.526], [0.467, 5.274, 8.493], [1.97, 7.918, 9.571], [8.14, 0.356, 12.382], [1.057, 7.477, 10.891], [6.55, 6.152, 5.978], [5.916, 9.77, 21.73], [8.381, 8.351, 20.387], [3.366, 9.894, 21.843], [1.54, 2.978, 18.166], [1.487, 6.435, 18.076], [0.654, 1.125, 19.845], [2.543, 6.297, 16.303], [0.389, 9.921, 21.886], [10.217, 1.347, 21.533], [6.572, 7.256, 16.476], [0.557, 8.21, 19.768], [9.794, 10.066, 17.856], [9.984, 4.684, 21.4], [5.99, 9.443, 15.11], [4.555, 10.412, 16.968], [9.118, 3.416, 15.08], [7.292, 4.62, 16.513], [0.681, 4.781, 19.842], [3.477, 6.551, 21.771], [8.405, 4.499, 20.216], [10.687, 4.488, 17.938], [0.981, 3.01, 21.68], [8.85, 6.377, 21.861], [7.137, 9.955, 20.16], [1.875, 3.079, 14.452], [9.31, 6.041, 14.258], [5.866, 5.119, 19.747], [0.291, 4.402, 14.211], [5.945, 1.295, 19.924], [10.512, 8.229, 17.597], [4.62, 8.233, 21.281], [2.31, 3.006, 20.154], [5.172, 7.768, 14.261], [3.133, 8.26, 19.867], [2.022, 9.957, 20.237], [5.742, 3.913, 11.699], [4.672, 1.047, 21.534], [8.31, 6.454, 16.158], [4.892, 5.861, 14.834], [10.042, 8.026, 21.438], [0.79, 6.437, 21.742], [5.798, 8.199, 19.507], [3.211, 4.798, 19.926], [7.515, 1.206, 15.212], [6.198, 1.737, 22.542], [2.859, 9.583, 16.201], [3.358, 8.611, 14.302], [9.068, 2.957, 22.242], [7.346, 6.325, 20.344], [7.98, 2.697, 16.529], [8.456, 0.867, 20.812], [2.155, 5.865, 14.356], [4.74, 4.934, 21.435], [5.739, 8.786, 17.499], [9.507, 2.701, 17.805], [1.083, 0.849, 15.882], [1.888, 9.983, 18.051], [3.896, 3.011, 21.604], [9.288, 6.338, 17.906], [0.599, 5.053, 16.118], [5.924, 2.42, 16.839], [5.969, 6.763, 21.718], [3.15, 1.142, 20.012], [2.104, 6.461, 20.173], [5.396, 0.999, 15.38], [1.318, 8.181, 16.015], [6.428, 4.29, 22.222], [7.112, 9.973, 18.131], [0.479, 1.09, 17.799], [4.752, 6.941, 12.285], [5.272, 4.292, 16.223], [7.258, 2.804, 21.302], [3.876, 7.872, 16.772], [1.209, 0.786, 13.322], [8.247, 9.541, 14.356], [7.634, 2.408, 13.174], [1.241, 7.976, 13.531], [1.735, 2.715, 11.72], [9.21, 6.767, 11.638], [9.205, 8.202, 16.016], [3.812, 4.627, 13.104]]}, "run_times": ["melt and quench of 2 cells with the learned potential PET-MAD, 64 runs (153 atoms): 2,078 to 5,791 s each on 4 vCPUs (AMD EPYC, Intel Xeon).", "r²SCAN relaxation, 127 runs (153 atoms): 92 to 796 s each on 16 vCPUs (AMD EPYC, Intel Xeon).", "HSE06 single point, 4 runs (153 atoms): 467 to 1,190 s each on 16 vCPUs (AMD EPYC, Intel Xeon)."]}